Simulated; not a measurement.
{"formula": "TaIrTe4", "space_group": "Cm", "property": "Mössbauer parameters", "of": {"nucleus": "193Ir"}, "method": {"name": "r²SCAN+rVV10", "program": "dft", "known_error": "These runs use's own PAW data, which differ from the ground state's."}, "notes": ["Spin–orbit coupling is left out, which can move the gradients at and beside Ir, Ta and Te. In our tests it moved some heavy elements' by next to nothing, and Bi's in Bi₂Se₃ by over half."], "caution": "The crystal's structure or ground state is in some doubt; see the notes after the results.", "values": {"sites": {"Ir": {"isomer_shift_mm_per_s": -0.7, "quadrupole_splitting_mm_per_s": 2.1, "Vzz_1e21_V_per_m2": 13.4, "asymmetry": 0.27, "Vzz_axis": "at 69° to its shortest bond (to Te)"}}}, "structure": {"cell": {"a": 13.897, "b": 3.819, "c": 6.25, "beta": 103.97}, "sites": [["Ir", "2a", 0, 0, 0], ["Ta", "2a", 0.489, 0, 0.6137], ["Te", "2a", 0.0995, 0, 0.4322], ["Te", "2a", 0.3974, 0, 0.1462], ["Te", "2a", 0.6358, 0, 0.971], ["Te", "2a", 0.8486, 0, 0.6346]], "relaxed_in": "r²SCAN+rVV10", "starting_structure": "a calculated one from the Alexandria database"}, "ground_state": {"method": "r²SCAN+rVV10", "program": "dft", "energy_above_hull_meV_per_atom": 9, "magnetic_order": "none"}, "notes_on_the_results": {"notes": ["The parameters are for atoms at rest. Velocities are for the γ ray of 73 keV. The splitting has the sign of eQVzz, for the ground level's tabulated quadrupole moment Q of +751 mb (Stone, IAEA, INDC(NDS)-0833, 2021).", "By Löwdin's projections in the DFT code, Ir's d orbitals hold 8.05 electrons, and dxy + dx²−y² − (dxz + dyz)/2 − dz² is +0.10, with z along the axis of Vzz. These counts move charge from anions to cations, so they compare only between sites with like neighbours, and to about 0.03 electron. A positive imbalance makes Vzz more positive, but uneven p orbitals, which aren't counted, often outweigh it.", "The isomer shift is against Ir metal, from the density at the nucleus by a straight line that is fitted to the measured shifts of 7 sites. So few sites make the known error itself unsure, and five of them are complex ions, which we calculated in salts of our own choice.", "The remaining notes are on the crystal's structure and ground state.", "The crystal lies 9 meV per atom above another structure of this formula, one from the Materials Project in space group Pmn2_1."]}, "run_times": {"this_property": ["r²SCAN+rVV10 single point with electric field gradients (6 atoms, 2,646 k-points): 2.0 min on 16 vCPUs (Intel Xeon).", "r²SCAN+rVV10 single point with electric field gradients on a coarser k-mesh as a check (6 atoms, 1,250 k-points): 47 s on 4 vCPUs (AMD EPYC).", "r²SCAN+rVV10 single point (6 atoms, 600 k-points): 19 s on 16 vCPUs (AMD EPYC).", "Together these used 40 vCPU-minutes."]}}